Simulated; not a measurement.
{"formula": "Mg2Te2O7", "space_group": "Cm", "property": "relaxed structure and formation energy", "method": {"name": "r²SCAN", "program": "our DFT code", "known_error": "On oxides and halides in our tests, it missed measured formation enthalpies by 0.07 eV per atom and volumes by 1% on average. Its competing phases and elements may have used any of our builds. Put on one zero, their energies agreed within 0.13 meV per atom in nine of ten, but about one magnetic run in fifty ended in another state."}, "notes": ["A learned potential took the relaxation's first steps, and DFT finished it. No distortion of lower symmetry was looked for, except any that an order of spins or orbitals brings, so the crystal may be unstable against one.", "The values with spin–orbit coupling rest on a further run, with no atom moved. All the others leave it out. In our tests on six compounds, our DFT code and VASP differed by 0.01 eV per atom on average in the coupling's effect on the formation energy.", "The hull is built from a list of measured and predicted phases of these elements, in the same method. Most of those were relaxed by a learned potential and then loosely by DFT, which in a few left the potential's cell as it was.", "A label such as Te1 counts that element's sites, in the structure's order.", "The formation energy is relative to hcp Mg, trigonal Te and O₂ molecules.", "Our list of phases has no other structure of this formula, so none was compared.", "The gap in r²SCAN is typically 20 to 30% too narrow, by our tests."], "caution": "Some of these results are doubtful; see the notes after them.", "structure": {"cell": {"a": 6.773, "b": 8.132, "c": 5.298, "beta": 96.07}, "sites": [["Mg", "4b", 0, 0.1984, 0], ["Te", "2a", 0.2654, 0, 0.567], ["Te", "2a", 0.7218, 0, 0.371], ["O", "2a", 0.0524, 0, 0.3054], ["O", "2a", 0.0801, 0, 0.8094], ["O", "2a", 0.4293, 0, 0.2801], ["O", "4b", 0.2349, 0.3285, 0.1356], ["O", "4b", 0.386, 0.1922, 0.6793]], "relaxed_in": "r²SCAN", "before_relaxation": {"source": "a calculated one from the Alexandria database", "space_group": "Cm", "cell": {"a": 6.819, "b": 8.28, "c": 5.403, "beta": 96.24}, "sites": [["Mg", "4b", 0, 0.1982, 0], ["Te", "2a", 0.2645, 0, 0.573], ["Te", "2a", 0.7238, 0, 0.3688], ["O", "2a", 0.0525, 0, 0.3065], ["O", "2a", 0.074, 0, 0.8095], ["O", "2a", 0.4288, 0, 0.2877], ["O", "4b", 0.2342, 0.3296, 0.1343], ["O", "4b", 0.3816, 0.1931, 0.6835]]}}, "values": {"formation_energy_eV_per_atom": -1.788, "energy_above_hull_meV_per_atom": 59, "cohesive_energy_eV_per_atom": 4.32, "band_gap_eV": 3.51, "gap_is_direct": false, "least_direct_gap_eV": 3.74, "density_g_per_cm3": 4.76, "volume_Å3_per_atom": 13.19, "magnetic_order": "none", "formation_energy_with_spin_orbit_eV_per_atom": -1.777, "band_gap_with_spin_orbit_eV": 3.51, "least_direct_gap_with_spin_orbit_eV": 3.74, "dimensions_of_bonding": 3, "is_polar": true, "nearest_neighbours_Å": {"Te–O": 1.83, "Mg–O": 1.98}, "neighbours": {"Mg": "5 O (4 at 1.98 to 2.02 and 1 at 2.29 Å) [distorted MgO₅ trigonal bipyramid; 1 more O at 2.93 Å]", "Te1": "5 O (2 at 1.83, 2 at 1.89 and 1 at 1.97 Å) [TeO₅ trigonal bipyramid]", "Te2": "4 O (2 at 1.88, 1 at 1.99 and 1 at 2.30 Å)", "O1": "2 Te at 1.89 and 2.30 Å and 2 Mg at 2.29 Å", "O2 and O4": "1 Te at 1.88 to 1.89 Å and 2 Mg at 1.98 to 2.02 Å", "O3": "2 Te at 1.97 and 1.99 Å (116° apart)", "O5": "1 Te at 1.83 Å and 1 Mg at 2.00 Å"}, "shortest_distances_of_other_pairs_Å": {"Mg–Mg": 3.23}, "lowest_mixture_of_other_formulas": [{"formula": "MgTeO4", "space_group": "P2/c", "share_of_atoms": 0.455, "formation_energy_eV_per_atom": -1.775, "structure_is_from": "the Materials Project"}, {"formula": "Mg2Te3O8", "space_group": "C2/c", "share_of_atoms": 0.394, "formation_energy_eV_per_atom": -1.742, "structure_is_from": "the Materials Project"}, {"formula": "Mg3TeO6", "space_group": "R-3", "share_of_atoms": 0.151, "formation_energy_eV_per_atom": -2.336, "structure_is_from": "the Materials Project"}], "energy_above_that_mixture_meV_per_atom": 59}, "notes_on_the_results": {"notes": ["In a separate calculation of its elastic constants at 0 K, a strain lowered the structure's energy, so it came out mechanically unstable. These values are for it undistorted.", "Through its 5 O, Mg shares edges with 1 Mg and 1 Te, and corners with 2 Mg (Mg–O–Mg 122°) and 4 Te. Through its 5 O, Te1 shares corners with 6 Mg and 2 Te (Te–O–Te 116 to 125°). Through its 4 O, Te2 shares edges with 2 Mg, and corners with 2 Mg and 2 Te (Te–O–Te 116 to 125°).", "The relaxed crystal is itself among the listed phases, one from Alexandria.", "No moments survive from a start with parallel spins.", "The band gap is indirect, from the zone-boundary point k = (0.5, 0.5, 0) to Γ. The least direct gap lies at the zone-boundary point k = (0.5, 0.5, 0). Here k is in the reciprocal axes of the conventional cell."]}, "run_times": {"relaxation_and_ground_state": ["The learned potential PET-MAD, first guess at the structure, which DFT may not use (11 atoms): 13 s on 4 vCPUs (AMD EPYC).", "Our DFT code, r²SCAN single point, 3 runs (11 atoms): from 10 s (45 k-points) to 25 s (288 k-points) on 4 vCPUs (AMD EPYC), summing to 52 s.", "Our DFT code, r²SCAN relaxation (11 atoms, 75 k-points, 7 steps): 20 s on 4 vCPUs (AMD EPYC).", "Our DFT code, r²SCAN single point with band energies (11 atoms, 75 k-points, bands at 125 k-points): 8 s on 16 vCPUs (AMD EPYC).", "Our DFT code, r²SCAN single point with band energies (11 atoms, 75 k-points, bands at 28 k-points): 12 s on 4 vCPUs (AMD EPYC).", "Our DFT code, r²SCAN+SOC single point with band energies (11 atoms, 45 k-points, bands at 10 k-points): 9 s on 16 vCPUs (AMD EPYC).", "Together these used 11 vCPU-minutes."]}}